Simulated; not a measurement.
{"material": "amorphous SnO₂", "defect": "Al in place of Sn", "method": "These results are calculated by density functional theory, in the hybrid HSE06 unless a key names another functional. The film is modelled by 6 periodic cells, with no surface, which were chosen from 8 for a low energy and a wide gap. First the learned potential PET-MAD-S 1.6 quenched them from the melt at about 60 K/ps, with springs to keep hot anions from pairing. r²SCAN then aged each by keeping whichever of over 100 local disturbances lowered it, and r²SCAN+rVV10 relaxed it to zero stress. Plain r²SCAN then relaxed its atoms once more. Each site is a random Sn atom of a cell. The film only relaxes about the defect, and isn't melted or annealed with it, so an impurity that was there during growth may be bonded otherwise. Our plane-wave PAW DFT code relaxed each charge at fixed volume and spin, first in r²SCAN (500 eV) from distorted starts and from the neighbouring charges' structures, and then in HSE06 (450 eV) from the best of those, at the k-point (¼, ¼, ¼), with Γ too for the band edges. Spin–orbit coupling and zero-point motion are left out. Charged cells have Kumagai and Oba's correction, and vertical levels that of Gake et al., both in our own code, with the film's dielectric constants from perturbation theory in r²SCAN, at Γ in one to three of its cells.", "known_error": "In our tests, mostly on vacancies, H and main-group guests in oxides and nitrides, a site's thermodynamic level in HSE06 moved by 0.05 eV in VASP at the same structures (root mean square), by 0.2 in a cell four times as large, and by 0.2 with 60% more starts, which moved a mean of six sites by 0.1. Most hardly moved, and a few by 1 eV or more. Those starts moved HSE06's vertical levels by 0.4 eV, and formation energies in both HSE06 and r²SCAN by 0.2, apart from two sites in Si₃N₄. Where we compared them, HSE06's gaps of such cells lay from about 1.5 eV under measured ones (SiO₂ and AlN) to about 1 over (Nb₂O₅), so whether a level near an edge is in a real film's gap isn't settled.", "check_against_measurements": "In HSE06, eleven vertical levels in amorphous oxides were 0.9 eV from measured absorption, photoemission and detrapping energies (root mean square), which misses our bar of 0.6, though an absorption also has the attraction that these leave out. The error in a change was 1.2 eV, against 2.1 for predicting none. HSE06's thermodynamic levels in two silicate glasses failed against redox potentials in melts: under 80% of pairs were in order, and changes were worse than predicting none. A melt compensates each charge and these cells don't, and the errors follow the defect's charge, by about 1 eV for each unit.", "definitions": "A level is the Fermi level at which two relaxed charges are equal in energy, whatever barrier lies between them. A vertical level keeps the atoms of its first charge, and has no attraction between electron and hole. Each method's edges are its own highest filled and lowest empty levels of the same cell with nothing added. They can be tail states, and they and the film's own traps can lie on the miscoordinated atoms that a fast quench leaves. U is the level at which a charge gains an electron less that at which it loses one. It is given only at sites where every carrier is on or beside the defect, and the spin on the Al changes in both steps with no bond between anions made or broken, so its mean needn't be the difference of the mean levels. A carrier counts as spread if under about half of it lies in a sphere of 15 atoms' volume. So small a cell can't hold a shallow, hydrogen-like state. A state with no unpaired electron is spin-restricted. Each method has its own state of each charge, which is the lowest that it found, except that one with a spread carrier has to be 0.7 eV lower to count, and one with a carrier trapped elsewhere 0.5 eV. Charges that weren't tried can be lower, as the film itself can trap further carriers. A bond is any contact within 0.45 Å of the covalent radii's sum that no third atom bridges at over 80°. Formation energies have the Fermi level at the method's own valence edge, and exchange atoms with fcc Al and grey Sn. They leave out what the glass itself gained, where undoing the defect shows a gain. If the Al held all the change, its formal valence would be the charge plus 4. An atom's spin or share is that in its Voronoi cell.", "charges_tried": ["0", "−1"], "site": "2 of 6", "place_angstrom": [1.08, 1.45, 1.98], "bonds_of_the_Sn_that_was_there_in_r2scan": "O at 2.09, O at 2.10, O at 2.10, O at 2.14, O at 2.19, O at 2.20, O at 2.30 Å", "the_host_cells_atoms_by_number_of_bonds_in_r2scan": {"O": {"2": 4, "3": 56, "4": 10}, "Sn": {"5": 3, "6": 23, "7": 9}}, "structure_before_relaxing_made_from_the_r2scan_host": {"lattice_angstrom": [[10.684, 0.079, 0.091], [0.08, 10.885, -0.534], [0.09, -0.547, 10.943]], "positions_angstrom": {"O1": [8.54, 5.95, 9.54], "O2": [9.64, 9.65, 10.54], "O3": [2.0, 9.59, 6.61], "O4": [3.53, 5.63, 8.74], "O5": [5.87, 1.41, 10.62], "O6": [6.85, 0.11, 1.26], "O7": [3.87, 0.98, 1.04], "O8": [8.91, 6.04, 1.43], "O9": [4.25, 3.49, 10.02], "O10": [4.95, 7.93, 4.09], "O11": [1.84, 1.67, 6.07], "O12": [7.99, 8.51, 0.15], "O13": [8.83, 10.23, 6.67], "O14": [2.06, 0.23, 3.37], "O15": [10.3, 2.63, 3.07], "O16": [9.16, 7.64, 7.23], "O17": [1.13, 5.46, -0.35], "O18": [10.37, 3.08, 8.44], "O19": [6.33, 6.54, 7.89], "O20": [7.32, 1.77, 6.34], "O21": [7.61, 7.57, 5.33], "O22": [5.47, 6.43, 10.62], "O23": [8.42, 0.75, 9.79], "O24": [5.09, 8.65, 7.17], "O25": [8.56, 5.65, 3.9], "O26": [0.25, 7.4, 5.25], "O27": [2.28, 2.73, 3.47], "O28": [2.45, 8.67, 4.12], "O29": [8.01, 2.98, 4.08], "O30": [2.71, 10.86, 9.08], "O31": [10.23, 0.19, 2.75], "O32": [5.16, 9.18, 9.87], "O33": [7.83, -0.03, 3.62], "O34": [2.99, 7.88, 9.74], "O35": [8.17, 4.74, 6.55], "O36": [3.17, 7.04, 6.53], "O37": [9.96, 8.47, 2.33], "O38": [4.56, 3.54, 1.83], "O39": [2.04, 3.08, 0.85], "O40": [3.33, 5.92, 1.43], "O41": [6.21, 5.95, 1.94], "O42": [7.56, 8.81, 8.74], "O43": [4.84, 2.38, 5.44], "O44": [2.49, 4.12, 6.51], "O45": [5.7, 3.92, 7.39], "O46": [1.6, 10.46, 0.39], "O47": [0.34, 8.66, 8.39], "O48": [0.48, 5.07, 2.32], "O49": [5.03, 0.73, 3.43], "O50": [10.56, 10.27, 4.71], "O51": [9.55, 3.29, 11.33], "O52": [2.69, 5.81, 3.93], "O53": [1.7, 7.96, 1.78], "O54": [6.39, -0.06, 8.2], "O55": [0.21, 0.35, 8.24], "O56": [5.79, 5.1, 4.61], "O57": [9.85, 1.99, 6.09], "O58": [2.15, 2.53, 8.98], "O59": [0.2, 1.68, 0.08], "O60": [10.86, 7.25, 10.48], "O61": [7.4, 2.97, 1.64], "O62": [6.3, 10.06, 5.16], "O63": [7.15, 8.34, 2.58], "O64": [0.75, 5.83, 7.62], "O65": [4.14, 1.62, 8.04], "O66": [10.81, 4.8, 5.43], "O67": [3.81, -0.05, 5.98], "O68": [7.86, 2.95, 8.66], "O69": [4.33, 9.07, 1.82], "O70": [6.73, 4.84, -0.43], "Sn71": [3.39, 7.47, 2.79], "Sn72": [6.72, -0.47, 10.16], "Sn73": [9.26, 6.26, 5.73], "Sn74": [3.28, 1.38, 4.55], "Sn75": [2.43, 4.4, 2.45], "Sn76": [11.27, 3.11, 10.31], "Sn77": [6.7, 6.65, 3.78], "Sn78": [5.98, 9.79, 3.19], "Sn79": [-0.05, 9.17, 6.4], "Sn80": [3.5, 9.87, 0.16], "Sn81": [9.11, 4.2, 2.53], "Sn82": [7.84, 2.51, 10.61], "Sn83": [1.68, 6.39, 9.24], "Sn84": [3.55, 2.18, -0.57], "Sn85": [7.34, 6.72, 0.41], "Sn86": [6.68, 3.61, 5.5], "Sn87": [8.7, 9.86, 1.45], "Sn88": [0.61, 3.25, 6.6], "Sn89": [4.81, 7.34, 8.83], "Sn90": [10.78, 6.82, 1.3], "Sn91": [2.24, 0.61, 7.71], "Sn92": [4.94, 5.12, 0.56], "Sn93": [7.27, 4.88, 8.37], "Sn94": [0.85, 9.46, 3.05], "Sn95": [3.68, 8.76, 5.74], "Sn96": [0.62, 10.27, 9.58], "Sn97": [3.81, 3.76, 8.0], "Sn98": [8.89, 1.33, 7.81], "Sn99": [5.7, 1.81, 1.82], "Sn100": [1.74, 5.98, 5.78], "Sn101": [5.56, 0.88, 6.69], "Sn102": [9.27, 7.87, 9.33], "Sn103": [7.16, 8.94, 6.75], "Sn104": [9.19, 1.29, 4.32], "Al105": [1.08, 1.45, 1.98]}}, "gap_in_hse06_ev": 2.18, "gap_in_r2scan_ev": 1.09, "levels": [{"charges": "0/−1", "above_valence_edge_in_hse06_ev": 0.73, "below_conduction_edge_in_hse06_ev": 1.45, "above_valence_edge_in_r2scan_ev": 0.27, "notes_on_hse06": ["Here the spin changes on the atoms beside the Al, and hardly on the Al itself."]}], "vertical_levels": [{"from_charge": "0", "to_charge": "−1", "above_valence_edge_in_hse06_ev": 2.61, "below_conduction_edge_in_hse06_ev": -0.43, "notes_on_hse06": ["Here it lies within the conduction band."]}], "states_in_hse06": [{"charge": "0", "unpaired_electrons": 1, "carriers": "on or beside the defect", "lowest_of_the_charges_tried_at_fermi_levels": "below 0.73 eV", "formation_energy_in_r2scan_ev": -2.13, "bonds_of_the_added_Al": "O at 1.87, O at 1.89, O at 1.90, O at 1.92, O at 1.96, O at 2.17 Å", "atoms_with_most_spin": [{"atom": "O59", "spin": 0.5, "from_the_added_atom_angstrom": 1.9, "bonds": "Al at 1.87, Sn at 2.01 Å"}, {"atom": "O51", "spin": 0.4, "from_the_added_atom_angstrom": 3.5, "bonds": "Sn at 2.00, Sn at 2.06 Å"}], "other_minima": [{"uncorrected_energy_over_this_in_hse06_ev": -0.27, "unpaired_electrons": 1, "carriers": "some trapped elsewhere in the film"}, {"uncorrected_energy_over_this_in_hse06_ev": 0.17, "unpaired_electrons": 1, "carriers": "some trapped elsewhere in the film"}, {"uncorrected_energy_over_this_in_hse06_ev": 0.75, "unpaired_electrons": 1}], "unpaired_electrons_tried_in_either_method": [1], "starts": {"HSE06": 6, "r²SCAN": 12}, "largest_force_ev_per_angstrom": 0.031, "relaxed_positions_of_atoms_that_moved_over_0.15_angstrom": {"O1": [8.68, 5.78, 9.5], "O3": [2.07, 9.73, 6.66], "O5": [6.23, 1.47, 10.62], "O7": [4.03, 1.04, 0.82], "O8": [9.02, 5.74, 1.22], "O9": [4.12, 3.32, 10.23], "O11": [1.96, 1.41, 6.02], "O12": [8.03, 8.32, 0.14], "O14": [1.89, 0.49, 3.3], "O18": [10.5, 3.02, 7.7], "O19": [6.41, 6.5, 8.06], "O22": [5.47, 6.29, 10.71], "O23": [8.53, 0.69, 9.58], "O24": [5.12, 8.5, 7.09], "O26": [0.28, 7.3, 5.47], "O27": [2.22, 3.07, 4.2], "O30": [2.55, 10.99, 9.2], "O33": [7.71, 0.01, 3.52], "O36": [2.88, 7.19, 6.8], "O38": [4.84, 3.44, 1.97], "O39": [2.04, 2.82, 1.59], "O40": [3.4, 5.75, 1.69], "O41": [6.37, 5.86, 1.96], "O43": [4.93, 2.32, 5.32], "O44": [2.46, 4.1, 6.65], "O48": [0.41, 5.16, 2.44], "O49": [5.01, 0.72, 3.26], "O50": [10.59, 10.02, 4.68], "O51": [10.0, 3.03, 10.77], "O52": [2.63, 5.92, 4.1], "O57": [9.91, 1.74, 5.75], "O58": [2.01, 2.68, 9.07], "O59": [0.32, 1.72, 0.26], "O61": [7.82, 2.93, 1.57], "O62": [6.49, 10.11, 5.14], "O64": [0.71, 5.59, 8.03], "O65": [4.02, 1.63, 7.87], "O67": [4.03, -0.2, 5.62], "O68": [8.17, 3.02, 8.62], "Sn75": [2.24, 4.44, 2.77], "Sn76": [11.01, 3.98, 9.33], "Sn78": [5.85, 9.81, 3.27], "Sn82": [8.06, 2.42, 10.52], "Sn83": [1.8, 6.55, 9.36], "Sn84": [2.83, 2.35, -0.17], "Sn85": [7.38, 6.53, 0.34], "Sn87": [8.59, 9.75, 1.46], "Sn88": [0.8, 2.98, 5.84], "Sn91": [2.17, 0.73, 7.85], "Sn92": [4.98, 4.98, 0.69], "Sn96": [0.47, 10.34, 9.64], "Sn97": [3.78, 3.7, 8.16], "Sn98": [9.01, 1.36, 7.63], "Sn99": [5.84, 1.76, 1.68], "Sn100": [1.73, 5.91, 5.95], "Sn104": [9.03, 1.34, 4.07], "Al105": [0.79, 1.39, 2.04]}}, {"charge": "−1", "unpaired_electrons": 0, "lowest_of_the_charges_tried_at_fermi_levels": "above 0.73 eV", "formation_energy_in_r2scan_ev": -1.86, "correction_included_in_hse06_ev": 0.32, "bonds_of_the_added_Al": "O at 1.79, O at 1.83, O at 1.89, O at 1.90, O at 1.92 Å", "other_minima": [{"uncorrected_energy_over_this_in_hse06_ev": 0.14, "unpaired_electrons": 0}, {"uncorrected_energy_over_this_in_hse06_ev": 0.52, "unpaired_electrons": 0}], "unpaired_electrons_tried_in_either_method": [0], "starts": {"HSE06": 3, "r²SCAN": 11}, "largest_force_ev_per_angstrom": 0.019, "relaxed_positions_of_atoms_that_moved_over_0.15_angstrom": {"O1": [9.0, 5.63, 9.26], "O3": [2.15, 9.73, 6.64], "O4": [3.63, 5.58, 8.87], "O5": [6.19, 1.49, 10.61], "O7": [3.92, 1.05, 0.85], "O8": [8.82, 5.93, 1.29], "O9": [4.03, 3.27, 10.31], "O11": [1.97, 1.4, 6.05], "O12": [8.1, 8.32, 0.04], "O13": [8.94, 10.24, 6.55], "O14": [1.91, 0.6, 3.22], "O16": [8.98, 7.52, 7.25], "O18": [10.5, 3.05, 7.8], "O19": [6.58, 6.61, 8.48], "O22": [5.28, 6.36, 10.93], "O23": [8.49, 0.77, 9.59], "O24": [5.22, 8.4, 7.04], "O26": [0.26, 7.37, 5.54], "O27": [2.14, 3.11, 4.26], "O28": [2.48, 8.8, 4.04], "O29": [7.84, 2.99, 4.08], "O30": [2.62, 10.79, 9.2], "O31": [10.16, 0.33, 2.64], "O33": [7.77, -0.11, 3.5], "O35": [8.01, 4.81, 6.53], "O36": [3.02, 7.19, 6.76], "O37": [9.93, 8.57, 2.2], "O38": [4.82, 3.41, 2.03], "O39": [1.99, 2.98, 1.67], "O40": [3.35, 5.71, 1.76], "O41": [6.22, 5.73, 2.14], "O42": [7.71, 8.93, 8.71], "O43": [4.93, 2.31, 5.32], "O44": [2.47, 4.12, 6.71], "O45": [5.63, 3.92, 7.54], "O46": [1.62, 10.03, 0.49], "O48": [0.26, 5.21, 2.45], "O49": [5.04, 0.69, 3.26], "O50": [10.69, 10.11, 4.55], "O51": [9.8, 3.23, 10.87], "O52": [2.55, 5.99, 4.17], "O53": [1.62, 7.78, 1.86], "O54": [6.28, -0.18, 8.12], "O56": [5.67, 5.15, 4.84], "O57": [9.91, 1.81, 5.79], "O59": [0.68, 1.55, 0.32], "O61": [7.72, 2.92, 1.59], "O62": [6.5, 10.05, 5.09], "O63": [6.99, 8.23, 2.45], "O64": [0.78, 5.71, 8.0], "O65": [4.1, 1.58, 7.85], "O67": [4.04, -0.2, 5.6], "O68": [8.12, 3.04, 8.63], "Sn72": [6.77, -0.39, 10.04], "Sn75": [2.09, 4.53, 2.87], "Sn76": [10.53, 4.26, 9.36], "Sn77": [6.59, 6.59, 3.91], "Sn79": [0.12, 9.3, 6.33], "Sn82": [7.99, 2.51, 10.55], "Sn83": [1.86, 6.46, 9.46], "Sn84": [2.61, 2.31, -0.12], "Sn85": [7.07, 6.84, 0.72], "Sn88": [0.83, 3.02, 5.95], "Sn91": [2.22, 0.72, 7.9], "Sn92": [4.91, 4.92, 0.72], "Sn94": [0.94, 9.61, 2.77], "Sn96": [0.66, 10.18, 9.71], "Sn97": [3.75, 3.62, 8.24], "Sn98": [9.05, 1.37, 7.68], "Sn99": [5.77, 1.76, 1.67], "Sn100": [1.71, 5.96, 6.07], "Sn104": [9.02, 1.33, 4.11], "Al105": [0.75, 1.61, 2.12]}}]}